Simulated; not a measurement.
{"formula": "CdSiAsP", "space_group": "Cc", "property": "point defect", "of": {"defect": "In on Cd's site"}, "method": {"name": "HSE06 supercell at one k-point, with the atoms held where r²SCAN left them after a search in PBEsol, and corrected for its size", "program": "VASP 6.6.1, with our DFT code for the band gap and the permittivities, and pydefect 0.10.1 for the correction"}, "notes": ["Charges from +1 to −1 were calculated, in a supercell of 48 atoms whose images lie 10.6 Å apart. There, at one mean-value k-point, away from Γ, VASP relaxed twelve defect structures with PBEsol, and then, with r²SCAN, the best at each charge that the defect held. A relaxation stops, often at its first step in the second functional, once it is predicted to gain under 4 meV more in the first or 8 meV in the second, and that gain is counted. One that runs out of steps may have up to 50 meV left. The size correction (after Kumagai and Oba) uses a static permittivity of 12.5 to 13.2 by axis.", "Only the nearest neighbours are listed, so longer bonds may be left out.", "A shallow level's depth isn't the hybrid's own, since the model takes its mass and permittivity from the study in r²SCAN.", "The remaining notes are on the crystal's structure and ground state.", "The gap in r²SCAN is typically 20 to 30% too narrow, by our tests."], "values": {"host_band_gap_eV": 1.82, "stable_charges": [1, 0], "transition_levels": [{"charges": "+1/0", "above_valence_band_eV": 1.79, "below_conduction_band_eV": 0.03, "kind": "shallow donor"}]}, "structure": {"cell": {"a": 8.217, "b": 8.213, "c": 6.694, "beta": 127.05}, "sites": [["Cd", "4a", 0, 0.1332, 0], ["Si", "4a", 0.0128, 0.38, 0.5], ["As", "4a", 0.1545, 0.1443, 0.7493], ["P", "4a", 0.1121, 0.3991, 0.251]], "relaxed_in": "r²SCAN", "starting_structure": "a calculated one from the Open Quantum Materials Database"}, "ground_state": {"method": "r²SCAN", "program": "our DFT code", "energy_above_hull_meV_per_atom": 3, "magnetic_order": "none"}, "notes_on_the_results": {"notes": ["VASP then ran HSE06 on three of the defect's structures and on the perfect cell, with the atoms held. Those are the states that were stable in r²SCAN or might become so, and the hybrid hasn't tested any other charge. The valence-band top is the perfect cell's highest level, moved by r²SCAN's step from its k-point to the true top, and the gap of 1.8 eV is HSE06's by our DFT code.", "As the Fermi level rises through the gap, the defect's charge goes from +1 to 0. (+1/0) is shallow: no deeper state of its electron was found, and a hydrogen-like model with a calculated band mass of 0.36 free-electron masses binds it by roughly 0.029 eV. No negative state was found to be stable in the gap (though the crossing (+1/−1) lies only 0.20 eV inside the conduction band).", "Counting from the valence-band top, the study from r²SCAN's energies, in the same gap, has (+1/0) shallow, about 0.029 eV from the conduction-band bottom by a hydrogen-like model.", "At a charge of +1, it has 2 P at 2.57 Å and 2 As at 2.63 Å, where Cd had 2 P at 2.57 Å and 2 As at 2.65 Å."], "on_the_method": {"known_error": "Twenty donors' levels were 0.13 eV from measured ones on average, but the eight deeper than 0.1 eV were 0.3 off and the worst 1.2."}}, "run_times": {"this_property": ["Our DFT code, r²SCAN single point (8 atoms, 60 k-points): 10 s on 4 vCPUs (AMD EPYC).", "Our DFT code, HSE06 single point with band energies (8 atoms, 80 k-points, bands at 4 k-points): 86 s on 16 vCPUs (AMD EPYC).", "Our DFT code, r²SCAN single point with band energies (8 atoms, 5×5×5 k-mesh, bands at 4 k-points): 13 s on 4 vCPUs (AMD EPYC).", "Our DFT code, r²SCAN DFPT Γ-point phonons, permittivity and Born charges with their ground state (8 atoms, 128 k-points, further k-points of its own for the field's response): 90 s on 16 vCPUs (AMD EPYC).", "pydefect, finite-size charge corrections, 13 runs: 2 to 3 s each on 4 vCPUs (AMD EPYC), summing to 28 s.", "Its runs, timed or not, include those on the perfect crystal, and the semilocal search for the defect's structures."]}}